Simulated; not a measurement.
{"formula": "Li4OCl2", "space_group": "I4/mmm", "property": "orbital make-up of the electronic states", "method": {"name": "r²SCAN, with Löwdin's projections of the states", "program": "our DFT code", "known_error": "In our tests on 61 crystals, our DFT code and VASP agreed within 0.05 eV on a centre and 1 point on a share nine times in ten, but another choice of orbitals often changes a share by 10 to 60% of itself, and typically moves a centre by 0.1 eV, or by 0.3 for an early metal's d and 0.7 for a metal's p."}, "notes": ["Our DFT code projects the states on free atoms' orbitals, made orthogonal by Löwdin's method, and our own script averages over energy, so counts and shares are approximate.", "A shell's centre is the mean energy of the middle 80% of its filled states, over all its element's atoms, and its marks are the means around their 10% and 90% points. Its count includes its share of the bonds, so a formally empty shell has one too.", "What a shell has below the lowest energy that is counted, as in the 2s bands of N, O and F, is left out, so its count can be short.", "Energies are from the valence-band top, and states are counted down to −12 eV. A shell may have gaps between its marks, so its centre is a mean and needn't be a level. Weight in a distant band can pull a mark far out, and the centre too.", "The shares of the highest filled and the lowest empty state are means over any states that are degenerate with them. Those within 0.3 eV can differ, since a flatter band nearby can outweigh that state.", "The remaining notes are on the crystal's structure and ground state.", "The gap in r²SCAN is typically 20 to 30% too narrow, by our tests."], "caution": "Some of these results are doubtful; see the notes after them.", "structure": {"cell": {"a": 3.806, "c": 12.747}, "sites": [["Li", "4c", 0, 0.5, 0], ["Li", "4e", 0, 0, 0.1486], ["O", "2a", 0, 0, 0], ["Cl", "4e", 0, 0, 0.3468]], "relaxed_in": "r²SCAN", "starting_structure": "a calculated one, made by putting other elements into a structure from the Materials Project or the Crystallography Open Database and relaxing it with the learned potential PET-OMat"}, "values": {"filled_shells": {"O 2p": {"electrons_per_atom": 5.5, "centre_eV": -0.47, "lower_mark_eV": -1.8, "upper_mark_eV": -0.1}, "Cl 3p": {"electrons_per_atom": 5.7, "centre_eV": -2.67, "lower_mark_eV": -3.6, "upper_mark_eV": -1.5}}, "shares_within_0.3_eV_of_the_valence_band_top_percent": {"O 2p": 79, "Cl 3p": 16, "the rest": 5}, "shares_within_0.3_eV_of_the_conduction_band_bottom_percent": {"Cl 3p": 2, "O 2p": 1, "the rest": 97}, "shares_of_the_highest_filled_state_percent": {"O 2p": 81, "Cl 3p": 15, "the rest": 4}, "shares_of_the_lowest_empty_state_percent": {"the rest": 100}}, "ground_state": {"method": "r²SCAN", "program": "our DFT code", "energy_above_hull_meV_per_atom": 14, "magnetic_order": "none"}, "notes_on_the_results": {"notes": ["The rest of the states lies in shells that aren't named, such as most elements' outer s, or in no orbital, as between the atoms. At the conduction-band bottom it is so large that the named shells are a poor description. Most metals' empty p shells aren't projected on, so their neighbours' counts and shares take in part of that weight."]}, "run_times": {"this_property": ["Our DFT code, r²SCAN single point with density of states (7 atoms, 7×7×7 k-mesh, 15×15×15 k-mesh for the density of states): 6 s on 16 vCPUs (Intel Xeon)."]}}